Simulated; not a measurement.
{"formula": "La2NiIr4P3", "space_group": "P-4m2", "property": "relaxed structure and formation energy", "method": {"name": "r²SCAN", "program": "our DFT code", "known_error": "On magnetic metals in our tests, it missed measured formation enthalpies by 0.08 eV per atom and volumes by 2% on average. Its competing phases and elements may have used any of our builds. Put on one zero, their energies agreed within 0.13 meV per atom in nine of ten, but about one magnetic run in fifty ended in another state."}, "notes": ["A learned potential took the relaxation's first steps, and DFT finished it. No distortion of lower symmetry was looked for, except any that an order of spins or orbitals brings, so the crystal may be unstable against one.", "The values with spin–orbit coupling rest on a further run, with no atom moved and the spins started along c. All the others leave it out. In our tests on six compounds, our DFT code and VASP differed by 0.01 eV per atom on average in the coupling's effect on the formation energy.", "The hull is built from a list of measured and predicted phases of these elements, in the same method. Most of those were relaxed by a learned potential and then loosely by DFT, which in a few left the potential's cell as it was.", "In our tests the cohesive energies of 22 transition metals missed by 0.4 eV per atom on average, and a compound carries its elements' errors in proportion.", "The states at the Fermi level are averaged over about 0.1 eV.", "A label such as Ir1 counts that element's sites, in the structure's order.", "Our list of phases has no other structure of this formula, so none was compared."], "caution": "Some of these results are doubtful; see the notes after them.", "values": {"formation_energy_eV_per_atom": -0.98, "energy_above_hull_meV_per_atom": 52, "cohesive_energy_eV_per_atom": 6.1, "band_gap_eV": 0.0, "states_at_fermi_level_per_eV_per_atom": 0.36, "unenhanced_sommerfeld_coefficient_mJ_per_K2_per_mol_of_atoms": 0.85, "density_g_per_cm3": 11.79, "volume_Å3_per_atom": 16.87, "magnetic_order": "ferromagnetic", "kind_of_order_is_decided_in_this_method": false, "net_moment_μB_per_formula_unit": 0.52, "formation_energy_with_spin_orbit_eV_per_atom": -0.968, "band_gap_with_spin_orbit_eV": 0.0, "states_at_fermi_level_with_spin_orbit_per_eV_per_atom": 0.32, "dimensions_of_bonding": 3, "is_polar": false, "nearest_neighbours_Å": {"Ir–P": 2.33, "Ni–Ir": 2.41, "La–Ir": 3.14}, "neighbours": {"La": "8 Ir (4 at 3.14 and 4 at 3.28 Å), 2 Ni at 3.15 Å and 6 P (2 at 3.15 and 4 at 3.16 Å) [LaP₆ trigonal prism; 1 more P at 3.89 Å]", "Ni": "4 Ir at 2.41 Å, 4 P at 2.93 Å and 4 La at 3.15 Å", "Ir1 and Ir2": "4 P at 2.47 Å, 4 Ir at 2.93 Å and 4 La at 3.28 Å [IrP₄ tetrahedron, angles 107 to 114°]", "Ir3": "3 P (1 at 2.33 and 2 at 2.41 Å), 2 Ni at 2.41 Å and 4 La at 3.14 Å", "P1": "4 Ir at 2.41 Å, 4 Ni at 2.93 Å and 4 La at 3.15 Å", "P2": "5 Ir (1 at 2.33 and 4 at 2.47 Å) and 4 La at 3.16 Å"}, "lowest_mixture_of_other_formulas": [{"formula": "LaIr2P", "space_group": "P6_222", "share_of_atoms": 0.418, "formation_energy_eV_per_atom": -1.095, "structure_is_from": "our own calculations"}, {"formula": "La4Ir8P7", "space_group": "P2_1/m", "share_of_atoms": 0.296, "formation_energy_eV_per_atom": -1.154, "structure_is_by_analogy": true}, {"formula": "LaNi5P3", "space_group": "Cmcm", "share_of_atoms": 0.18, "formation_energy_eV_per_atom": -0.864, "structure_is_from": "the Materials Project"}, {"formula": "LaIr5P2", "space_group": "Immm", "share_of_atoms": 0.107, "formation_energy_eV_per_atom": -0.735, "structure_is_from": "Alexandria"}], "energy_above_that_mixture_meV_per_atom": 52}, "structure": {"cell": {"a": 4.145, "c": 9.822}, "sites": [["La", "2g", 0, 0.5, 0.2412], ["Ni", "1a", 0, 0, 0], ["Ir", "1c", 0.5, 0.5, 0.5], ["Ir", "1d", 0, 0, 0.5], ["Ir", "2g", 0, 0.5, 0.8742], ["P", "1b", 0.5, 0.5, 0], ["P", "2g", 0, 0.5, 0.6373]], "relaxed_in": "r²SCAN", "before_relaxation": {"source": "a calculated one from the Alexandria database", "space_group": "P-4m2", "cell": {"a": 4.163, "c": 9.879}, "sites": [["La", "2g", 0, 0.5, 0.2405], ["Ni", "1a", 0, 0, 0], ["Ir", "1c", 0.5, 0.5, 0.5], ["Ir", "1d", 0, 0, 0.5], ["Ir", "2g", 0, 0.5, 0.8731], ["P", "1b", 0.5, 0.5, 0], ["P", "2g", 0, 0.5, 0.6373]]}}, "notes_on_the_results": {"notes": ["Through its 6 P, La shares faces with 2 La, edges with 2 La, 2 Ni and 9 Ir, and corners with 8 La (La–P–La 125 to 136°), 4 Ni and 10 Ir. Through its 4 P, Ni shares edges with 4 La, 4 Ni and 4 Ir, and corners with 8 La, 4 Ni (Ni–P–Ni 180°) and 8 Ir. Through their 4 P, Ir1 and Ir2 each share edges with 4 La and 4 Ir, and corners with 8 La and 8 Ir (Ir–P–Ir 114 to 123°). Through its 3 P, Ir3 shares edges with 5 La and 2 Ni, and corners with 2 La, 4 Ni and 10 Ir (Ir–P–Ir 105 to 123°).", "The formation energy is relative to double hcp La, ferromagnetic fcc Ni, fcc Ir and black P (measured enthalpies usually start from red P or else from white P, which lies higher).", "The magnetic order is undecided, since the lowest states are too close to rank with confidence. DFT often gives a metal weak moments that the real one lacks, so this one's may not be real."]}, "run_times": {"relaxation_and_ground_state": ["The learned potential PET-OMat, first guess at the structure, which DFT may not use (10 atoms): 7 s on 4 vCPUs (AMD EPYC).", "Our DFT code, r²SCAN single point, 8 runs: from 14 s (10 atoms, 196 k-points, light settings) to 59 s (20 atoms, 98 k-points, spin-polarised, light settings) on 4 vCPUs (AMD EPYC), summing to 3.7 min.", "Our DFT code, r²SCAN single point, 5 runs (spin-polarised): from 21 s (10 atoms, 576 k-points) to 52 s (40 atoms, 72 k-points, light settings) on 16 vCPUs (AMD EPYC), summing to 2.8 min.", "Our DFT code, r²SCAN relaxation (10 atoms, 256 k-points, spin-polarised, 6 steps): 22 s on 16 vCPUs (AMD EPYC).", "Our DFT code, r²SCAN single point (20 atoms, 100 k-points, spin-polarised, light settings): 93 s on 4 vCPUs (AMD EPYC).", "Our DFT code, r²SCAN single point, 2 runs (spin-polarised, light settings): 31 s (20 atoms, 108 k-points) and 3.6 min (40 atoms, 54 k-points) on 16 vCPUs.", "Our DFT code, r²SCAN single point with band energies (10 atoms, 576 k-points, bands at 144 k-points, spin-polarised): 32 s on 16 vCPUs (AMD EPYC).", "Our DFT code, r²SCAN single point with density of states (10 atoms, 147 k-points, 1,176-point k-mesh for the density of states, spin-polarised): 21 s on 16 vCPUs (AMD EPYC).", "Our DFT code, r²SCAN+SOC single point with density of states (10 atoms, 147 k-points, 1,176-point k-mesh for the density of states): 39 s on 16 vCPUs (AMD EPYC).", "Together these used 2.7 vCPU-hours."]}}